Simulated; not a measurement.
{"material": "amorphous SiO₂/largely crystalline HfO₂ with an oxide layer of 50% Al and 50% Tm", "family": "dipole layers between amorphous silica and largely crystalline hafnia", "design": {"dopant": "Tm", "codopant": "Al", "share": 50}, "added_cations_1e14_per_cm2": {"Al": 3.63, "Tm": 3.63}, "method": "Learned potentials made this structure. NEP89 quenched the two films, and PET-MAD relaxed them, and then, with every mass set to 25 u, melted the middle of the stack at 5000 K, held it at 3200 K for 4.5 ps, cooled it to 1400 K in 9 ps and then to 100 K, and relaxed it. r²SCAN in our DFT code at 500 eV (PAW, Γ point, dipole correction) then relaxed it for up to 12 steps, towards 0.12 eV/Å. Atoms tagged 0 stayed where the potentials put them, and those tagged 2 moved as one body. The undoped stacks' and crystalline oxides' values were calculated beforehand in our DFT code, with the same PAW files. A threshold shift is the vacuum step of a blank, which is the same stack with a layer of HfO₂, less this stack's. The learned potential is poor for open 4f shells, so it melted Lu in place of Tm, and only the DFT relaxation tells the two apart. There Tm is trivalent, with its 4f electrons held in the core, so their levels are left out of the gap.", "check_against_measurements": "This method missed its check: for six elements, differences between mean shifts were 0.32 V off, where 0.25 was allowed and predicting no change gives 0.44. That supports a large change's direction, and not its size. The other quantities are unchecked. Measured with Al alone, in other stacks: +40 mV for each 10¹⁴/cm² (Suarez-Segovia et al., IEEE Electron Device Letters), and +0.12 V for 0.56 nm of its oxide (Zheng et al., IEEE Transactions on Electron Devices, 2022). No measured shift was compared for Tm.", "limits": "There is no silicon channel, gate metal or fixed charge, and the layer was put at the interface by hand. The potentials have no explicit long-range electrostatics. PET-MAD's energies favour large dipoles more than r²SCAN's do, so it probably exaggerates differences between layers. The slab's free faces can set its gap. The melt's height is fixed by an assumed volume for each oxide, which the added thickness mostly repeats.", "note": "This is one small glass. Its step scatters from glass to glass by 0.6 to 1.2 V, depending on the layer, so only the mean of many is a prediction. A state's shares are as our DFT code divides it among the atoms, and another division would give other shares.", "caution": "Some of these results are doubtful; see the notes after them.", "zero_of_the_shifts": "The blank only adds HfO₂ to HfO₂, which should shift nothing, yet its vacuum step lies 0.26 ± 0.05 V from that of the stack with no layer, for an unknown cause. So the zero of these shifts is unsure by about that much, and those from the blank were mostly more negative than the measured ones. This layer's mean shift is negative from the blank and positive from the stack with no layer, so the calculation doesn't show which way it moves a threshold.", "threshold_shift_of_all_cells_V": {"mean": -0.088, "standard_error": 0.086, "cells": 127, "mean_from_the_stack_with_no_layer": 0.173}, "r2SCAN": {"vacuum_step_hafnia_less_silica_eV": -1.895, "slab_gap_eV": 4.203, "highest_filled_state_shares": {"Si": 0.0, "O": 0.93, "Hf": 0.01, "Al": 0.02, "Tm": 0.03}, "lowest_empty_state_shares": {"Si": 0.0, "O": 0.4, "Hf": 0.6, "Al": 0.0, "Tm": 0.0}, "threshold_shift_V": 0.295, "largest_force_left_eV_per_angstrom": 0.156, "dopants": {"Al": {"effective_coordination_number": 3.85, "oxygen_bond_angstrom": 1.764, "share_of_its_oxygens_on_Si": 0.43, "share_of_its_oxygens_on_Hf": 0.5}, "Tm": {"effective_coordination_number": 5.63, "oxygen_bond_angstrom": 2.23, "share_of_its_oxygens_on_Si": 0.42, "share_of_its_oxygens_on_Hf": 0.53}}, "Si_O_Si_bridges": 41, "oxygens_on_one_Si": 14, "O_O_bonds": 0}, "structure_from_the_learned_potentials": {"cell_angstrom": [10.5, 10.5, 29.0], "elements": "Si Si Si Si O Si O O O O O O O O Si O Si O O O O Si Si O Si O Si Si O Si O Si O O Si O O Si Si O Si O O O Si O Si O O O O O O O O Si O O O Si O O O O O O Si O O O Si O O O O Hf Hf Hf O O Hf O Hf O Hf O O Hf O O Hf Hf O O Hf Hf O O Hf Hf O O O O Hf O O Hf O Hf O O Hf O O O O O O O Hf O O O O Hf Hf O O O O O Hf Hf O O O O O O O O Hf Hf O O O O Al Al Tm Tm O Tm O Al O Tm O O Al O O O", "tags": "10110101010010101001100110010000001010010001110011011111001011010101111012222222211112211112212111111122111221212121221211121121221112221212222211111111111111111111", "positions_angstrom": [[4.647, 4.782, 14.93], [0.029, 0.477, 6.454], [4.466, 10.356, 11.605], [2.575, 1.993, 10.299], [0.359, 4.674, 5.815], [7.251, 2.908, 11.182], [9.82, 3.483, 7.837], [7.738, 1.463, 11.758], [0.684, 6.24, 8.024], [6.055, 10.112, 11.267], [0.181, 1.954, 5.802], [3.672, 9.9, 8.106], [10.384, 7.394, 10.285], [10.15, 7.222, 5.826], [4.695, 3.809, 9.747], [7.643, 7.976, 5.904], [10.328, 6.051, 9.374], [6.54, 6.491, 7.702], [8.519, 3.264, 5.534], [3.644, 9.259, 10.794], [1.236, 8.62, 12.027], [5.299, 6.483, 8.713], [2.772, 0.63, 7.504], [4.771, 9.092, 15.986], [7.638, 10.408, 11.393], [7.267, 3.893, 7.756], [9.726, 9.904, 8.975], [0.855, 2.282, 12.904], [4.418, 3.445, 8.205], [9.18, 8.419, 6.33], [9.658, 9.838, 5.654], [4.358, 3.107, 6.635], [4.987, 6.878, 5.623], [2.139, 1.494, 8.733], [10.457, 5.002, 12.012], [1.559, 10.446, 6.662], [3.723, 4.967, 13.666], [0.732, 6.16, 6.394], [6.57, 6.749, 6.113], [5.106, 7.984, 9.237], [3.713, 6.039, 6.286], [9.44, 8.628, 7.949], [3.912, 6.239, 7.89], [5.827, 2.861, 10.397], [3.684, 8.757, 9.283], [1.195, 5.738, 12.731], [8.556, 4.02, 8.711], [9.779, 0.637, 7.898], [3.817, 3.837, 16.058], [9.176, 5.853, 12.554], [2.232, 6.563, 5.893], [1.347, 1.903, 11.393], [5.288, 5.333, 9.853], [8.278, 9.587, 12.723], [8.391, 3.204, 10.06], [7.728, 9.79, 14.313], [7.074, 5.351, 5.463], [8.817, 5.601, 9.034], [7.208, 3.908, 12.39], [9.993, 3.36, 6.225], [0.294, 4.879, 10.428], [4.131, 10.155, 13.136], [3.708, 4.437, 5.938], [0.619, 9.821, 9.747], [3.584, 1.677, 6.546], [3.832, 1.19, 10.935], [7.146, 3.866, 6.131], [3.196, 3.518, 10.342], [2.299, 7.902, 9.398], [8.51, 10.013, 10.079], [1.169, 8.452, 10.459], [5.812, 2.971, 5.901], [2.511, 3.299, 18.402], [0.972, 6.811, 23.484], [7.976, 6.811, 23.477], [4.476, 0.192, 22.007], [6.225, 2.857, 23.107], [7.975, 0.194, 22.008], [6.225, 4.327, 21.714], [9.727, 6.856, 21.522], [9.724, 2.856, 23.114], [6.096, 5.859, 17.838], [4.613, 9.756, 17.934], [8.034, 8.3, 19.757], [6.318, 7.27, 16.134], [6.226, 6.855, 21.521], [9.726, 4.328, 21.723], [4.353, 4.399, 18.263], [6.457, 8.44, 17.806], [4.513, 5.677, 19.884], [9.94, 1.481, 15.812], [7.976, 5.442, 22.004], [7.971, 4.004, 23.534], [1.008, 8.174, 19.249], [0.975, 5.444, 22.01], [8.076, 9.666, 18.235], [9.219, 8.173, 17.537], [4.276, 8.139, 19.094], [1.118, 4.41, 17.354], [2.845, 1.57, 19.369], [10.036, 5.831, 17.627], [4.56, 2.922, 19.646], [2.722, 1.608, 21.524], [2.724, 9.58, 21.723], [9.654, 1.803, 19.379], [0.965, 0.946, 19.843], [10.016, 3.279, 18.041], [0.973, 0.194, 22.01], [6.227, 1.604, 21.524], [6.265, 7.081, 19.445], [2.721, 6.858, 21.526], [0.157, 1.236, 13.885], [4.475, 5.443, 22.006], [6.082, 4.028, 14.808], [4.477, 6.809, 23.48], [8.455, 2.798, 15.531], [9.724, 9.579, 21.718], [4.476, 4.002, 23.532], [4.618, 0.375, 19.841], [6.226, 9.576, 21.717], [6.264, 1.87, 19.391], [8.004, 0.456, 19.856], [8.01, 5.998, 15.886], [0.974, 1.562, 23.485], [1.168, 4.918, 15.475], [9.833, 7.095, 19.368], [2.725, 2.856, 23.11], [7.937, 2.978, 19.548], [7.974, 9.253, 23.535], [0.972, 9.254, 23.535], [6.127, 3.24, 17.683], [2.734, 5.753, 17.854], [2.548, 6.975, 19.436], [2.724, 8.107, 23.111], [4.476, 9.251, 23.534], [0.975, 4.004, 23.537], [9.447, 0.654, 17.704], [7.975, 1.562, 23.484], [7.98, 5.761, 19.742], [4.474, 1.56, 23.479], [2.725, 4.329, 21.721], [9.724, 1.607, 21.528], [6.225, 8.105, 23.107], [9.724, 8.105, 23.108], [3.029, 0.37, 17.803], [0.914, 5.672, 19.906], [1.268, 2.306, 16.256], [4.825, 6.263, 15.512], [4.741, 10.294, 14.705], [2.026, 4.852, 13.956], [10.079, 7.825, 12.974], [8.05, 4.493, 17.996], [6.347, 0.537, 17.731], [8.157, 4.487, 14.072], [7.247, 8.309, 14.71], [9.538, 6.954, 16.281], [8.846, 10.332, 15.316], [6.276, 2.138, 15.833], [6.465, 0.322, 14.47], [4.201, 1.347, 15.357], [2.808, 2.416, 15.411], [10.249, 3.524, 12.726], [2.105, 2.964, 13.772], [10.319, 7.566, 14.92]]}, "structure_after_r2SCAN": {"cell_angstrom": [10.5, 10.5, 29.0], "elements": "Si Si Si Si O Si O O O O O O O O Si O Si O O O O Si Si O Si O Si Si O Si O Si O O Si O O Si Si O Si O O O Si O Si O O O O O O O O Si O O O Si O O O O O O Si O O O Si O O O O Hf Hf Hf O O Hf O Hf O Hf O O Hf O O Hf Hf O O Hf Hf O O Hf Hf O O O O Hf O O Hf O Hf O O Hf O O O O O O O Hf O O O O Hf Hf O O O O O Hf Hf O O O O O O O O Hf Hf O O O O Al Al Tm Tm O Tm O Al O Tm O O Al O O O", "tags": "10110101010010101001100110010000001010010001110011011111001011010101111012222222211112211112212111111122111221212121221211121121221112221212222211111111111111111111", "positions_angstrom": [[5.294, 4.678, 14.695], [0.029, 0.477, 6.454], [4.573, 10.384, 11.597], [2.662, 1.964, 10.259], [0.359, 4.674, 5.815], [7.342, 3.046, 11.184], [9.82, 3.483, 7.837], [7.761, 1.608, 11.843], [0.684, 6.24, 8.024], [6.185, 10.15, 11.349], [0.181, 1.954, 5.802], [3.672, 9.9, 8.106], [10.42, 7.378, 10.28], [10.15, 7.222, 5.826], [4.718, 3.828, 9.751], [7.643, 7.976, 5.904], [10.337, 6.032, 9.369], [6.54, 6.491, 7.702], [8.519, 3.264, 5.534], [3.79, 9.24, 10.827], [1.343, 8.638, 11.971], [5.299, 6.483, 8.713], [2.772, 0.63, 7.504], [5.335, 9.055, 15.857], [7.743, 10.563, 11.406], [7.267, 3.893, 7.756], [9.726, 9.904, 8.975], [1.202, 2.272, 12.915], [4.418, 3.445, 8.205], [9.18, 8.419, 6.33], [9.658, 9.838, 5.654], [4.358, 3.107, 6.635], [4.987, 6.878, 5.623], [2.139, 1.494, 8.733], [10.915, 5.003, 11.965], [1.559, 10.446, 6.662], [4.367, 4.719, 13.418], [0.732, 6.16, 6.394], [6.57, 6.749, 6.113], [5.151, 7.999, 9.201], [3.713, 6.039, 6.286], [9.44, 8.628, 7.949], [3.912, 6.239, 7.89], [5.875, 2.972, 10.492], [3.743, 8.778, 9.298], [1.844, 5.527, 12.392], [8.556, 4.02, 8.711], [9.779, 0.637, 7.898], [4.388, 3.924, 15.9], [9.747, 5.908, 12.647], [2.232, 6.563, 5.893], [1.486, 1.805, 11.39], [5.281, 5.357, 9.863], [8.607, 9.83, 12.663], [8.434, 3.118, 9.997], [8.093, 9.967, 14.25], [7.074, 5.351, 5.463], [8.817, 5.601, 9.034], [7.56, 4.184, 12.241], [9.993, 3.36, 6.225], [0.364, 4.845, 10.362], [4.199, 10.285, 13.142], [3.708, 4.437, 5.938], [0.622, 9.801, 9.732], [3.584, 1.677, 6.546], [3.967, 1.168, 10.808], [7.146, 3.866, 6.131], [3.231, 3.501, 10.352], [2.362, 7.922, 9.4], [8.521, 10.128, 10.058], [1.199, 8.436, 10.415], [5.812, 2.971, 5.901], [3.169, 3.35, 18.249], [1.671, 6.878, 23.302], [8.675, 6.877, 23.295], [5.174, 0.258, 21.824], [6.923, 2.923, 22.925], [8.674, 0.26, 21.826], [6.924, 4.394, 21.532], [10.426, 6.922, 21.339], [10.423, 2.922, 22.931], [6.68, 5.897, 17.585], [5.254, 9.778, 17.818], [8.72, 8.35, 19.598], [6.901, 7.305, 15.946], [6.925, 6.921, 21.339], [10.424, 4.394, 21.541], [5.012, 4.417, 18.088], [7.104, 8.461, 17.65], [5.218, 5.71, 19.7], [10.519, 1.706, 15.897], [8.674, 5.508, 21.822], [8.67, 4.07, 23.352], [1.664, 8.197, 19.047], [1.674, 5.51, 21.827], [8.728, 9.683, 18.074], [9.851, 8.181, 17.362], [4.937, 8.177, 18.969], [1.828, 4.467, 17.11], [3.514, 1.621, 19.195], [10.704, 5.828, 17.404], [5.224, 2.97, 19.5], [3.42, 1.674, 21.342], [3.423, 9.646, 21.541], [10.328, 1.833, 19.227], [1.648, 1.005, 19.69], [10.693, 3.224, 17.77], [1.672, 0.26, 21.828], [6.926, 1.671, 21.342], [6.953, 7.076, 19.248], [3.42, 6.925, 21.344], [0.528, 1.279, 13.964], [5.174, 5.509, 21.823], [6.664, 3.816, 14.686], [5.175, 6.875, 23.298], [9.039, 3.049, 15.642], [10.423, 9.645, 21.536], [5.174, 4.068, 23.35], [5.308, 0.427, 19.672], [6.924, 9.643, 21.535], [6.929, 1.926, 19.222], [8.692, 0.508, 19.687], [8.62, 6.055, 15.704], [1.673, 1.628, 23.302], [1.866, 4.969, 15.232], [10.497, 7.11, 19.17], [3.424, 2.922, 22.928], [8.623, 3.02, 19.31], [8.672, 9.319, 23.352], [1.67, 9.32, 23.353], [6.744, 3.233, 17.509], [3.408, 5.808, 17.663], [3.21, 7.02, 19.249], [3.422, 8.173, 22.929], [5.174, 9.317, 23.352], [1.674, 4.071, 23.355], [10.185, 0.612, 17.599], [8.674, 1.628, 23.301], [8.642, 5.797, 19.488], [5.173, 1.626, 23.297], [3.424, 4.395, 21.539], [10.423, 1.674, 21.345], [6.924, 8.171, 22.925], [10.423, 8.172, 22.925], [3.651, 0.353, 17.694], [1.592, 5.708, 19.726], [1.915, 2.406, 16.131], [5.624, 6.21, 15.05], [5.037, 10.298, 14.62], [2.662, 4.769, 13.68], [10.177, 7.996, 12.983], [8.695, 4.461, 17.668], [6.995, 0.549, 17.597], [8.654, 4.495, 13.95], [8.007, 8.404, 14.636], [10.166, 6.983, 16.104], [8.908, 10.814, 15.362], [6.99, 1.949, 15.726], [6.703, 0.263, 14.218], [4.75, 1.371, 15.364], [3.415, 2.472, 15.246], [10.627, 3.558, 12.777], [2.583, 2.88, 13.616], [10.934, 7.693, 14.788]]}, "notes_on_the_results": {"known_limit": "Where our DFT code holds a lanthanide's 4f shell in the core, it uses pslibrary's PAW files with an added f projector. That projector was set by agreement with VASP, so a repeat in VASP isn't wholly independent. "}, "run_times": ["melt and quench of 2 cells with the learned potential PET-MAD, 64 runs (164 atoms): 3,037 to 5,929 s each on 4 vCPUs (AMD EPYC, Intel Xeon).", "r²SCAN relaxation in our DFT code, 127 runs (164 atoms): 94 to 840 s each on 16 vCPUs (AMD EPYC, Intel Xeon).", "HSE06 single point in our DFT code, 4 runs (164 atoms): 530 to 1,198 s each on 16 vCPUs (AMD EPYC, Intel Xeon)."]}